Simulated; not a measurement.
{"formula": "CdZn4Te4Se", "space_group": "Imm2", "property": "Seebeck coefficient against doping and temperature", "of": {"carriers": "holes"}, "method": {"name": "Boltzmann equation at a constant relaxation time, on HSE06's bands with spin–orbit coupling, as our own script fitted them to its levels and r²SCAN's", "program": "The DFT code and BoltzTraP2 26.3.1", "known_error": "In our only tests with gaps over 1 eV in r²SCAN, on three oxides and TiCoSb, whose gaps reach 2.2 eV, it fell short of all 14 measured coefficients, typically by a third. Our checks add no k-points between the lines that a note describes, so a value can occasionally be off by several times what they show, above all where many bands cross near an edge, as in a supercell."}, "notes": ["Each mass is that of one parabolic band with as many holes and the same conductivity or Seebeck coefficient.", "The values without an axis are for grains of all orientations side by side.", "While one sign of carrier conducts, the coefficient depends on how the relaxation time changes with energy, and not on its length. The second set of values has scattering in proportion to the density of states, which in doped crystals missed measurements by more, nearly always falling short, and sometimes had the wrong sign.", "The highest power factor is sought among the dopings of 10¹⁷ to 10²¹ per cm³ that give the coefficient the carriers' own sign, and leave the Fermi level within 0.5 eV of the gap.", "Doping only moves the Fermi level in the static crystal's bands, which is crude at 10²¹ per cm³. Phonon drag and polarons are left out, and whether the crystal can be so doped or so heated isn't calculated.", "The remaining notes are on the crystal's structure and ground state.", "The gap in r²SCAN+rVV10 is typically 20 to 30% too narrow, by our tests.", "With spin–orbit coupling a gap in r²SCAN+rVV10 is usually too narrow, so it needn't be nearer the real one than the gap without."], "structure": {"cell": {"a": 4.304, "b": 21.417, "c": 6.097}, "sites": [["Cd", "2a", 0, 0, 0], ["Zn", "4d", 0, 0.2029, 0.0334], ["Zn", "4d", 0, 0.4032, 0.0313], ["Te", "4d", 0, 0.1029, 0.2845], ["Te", "4d", 0, 0.3027, 0.2844], ["Se", "2b", 0, 0.5, 0.2459]], "relaxed_in": "r²SCAN+rVV10", "starting_structure": "a calculated one, made by putting other elements into a structure from the Materials Project or the Crystallography Open Database and relaxing it with the learned potential PET-OMat"}, "values": {"net_doping_per_cm3": [1e+18, 1e+19, 1e+20, 1e+21], "seebeck_coefficient_microvolt_per_K": {"300 K": [424, 243, 108, 25], "600 K": [550, 355, 177, 54], "900 K": [612, 414, 226, 82]}, "seebeck_coefficient_with_scattering_by_density_of_states_microvolt_per_K": {"300 K": [321, 147, 58, 3], "600 K": [455, 264, 113, 14], "900 K": [529, 334, 158, 29]}, "seebeck_coefficient_by_axis_microvolt_per_K": {"a": {"300 K": [405, 224, 102, 20], "600 K": [536, 342, 170, 49], "900 K": [601, 404, 218, 79]}, "b": {"300 K": [469, 280, 114, 27], "600 K": [568, 371, 183, 55], "900 K": [621, 423, 231, 83]}, "c": {"300 K": [435, 253, 111, 30], "600 K": [558, 363, 183, 59], "900 K": [620, 422, 233, 86]}}, "conductivity_over_relaxation_time_1e18_per_ohm_m_s": {"300 K": [0.059, 0.55, 4.9, 35], "600 K": [0.05, 0.49, 4.7, 35], "900 K": [0.045, 0.45, 4.3, 34]}, "conductivity_over_relaxation_time_by_axis_1e18_per_ohm_m_s": {"a": {"300 K": [0.095, 0.86, 6.5, 41], "600 K": [0.07, 0.69, 6.1, 40], "900 K": [0.06, 0.6, 5.6, 40]}, "b": {"300 K": [0.029, 0.3, 3.5, 26], "600 K": [0.032, 0.32, 3.2, 25], "900 K": [0.031, 0.31, 3.0, 25]}, "c": {"300 K": [0.052, 0.5, 4.8, 38], "600 K": [0.047, 0.47, 4.6, 38], "900 K": [0.045, 0.45, 4.4, 37]}}, "undoped_seebeck_coefficient_microvolt_per_K": {"900 K": -624}, "undoped_seebeck_coefficient_with_scattering_by_density_of_states_microvolt_per_K": {"900 K": -991}, "undoped_seebeck_coefficient_by_axis_microvolt_per_K": {"a": {"900 K": -496}, "b": {"900 K": -755}, "c": {"900 K": -631}}, "undoped_conductivity_over_relaxation_time_1e18_per_ohm_m_s": {"900 K": 5.5e-05}, "undoped_conductivity_over_relaxation_time_by_axis_1e18_per_ohm_m_s": {"a": {"900 K": 5.7e-05}, "b": {"900 K": 5.3e-05}, "c": {"900 K": 5.5e-05}}, "undoped_carriers_of_each_sign_per_cm3": {"900 K": 230000000000000.0}, "fermi_level_below_the_valence_band_top_eV": {"300 K": [-0.05, 0.01, 0.11, 0.4], "600 K": [-0.18, -0.06, 0.08, 0.39], "900 K": [-0.34, -0.16, 0.04, 0.37]}, "conductivity_mass_in_electron_masses": {"300 K": [0.48, 0.51, 0.57, 0.81], "600 K": [0.57, 0.57, 0.61, 0.82], "900 K": [0.62, 0.63, 0.65, 0.84]}, "seebeck_mass_in_electron_masses": {"300 K": [0.58, 0.64, 0.85, 0.84], "600 K": [0.77, 0.79, 0.85, 0.91], "900 K": [0.83, 0.84, 0.86, 0.96]}, "highest_power_factor_over_relaxation_time_1e10_W_per_m_K2_s": {"300 K": 5.7, "600 K": 15, "900 K": 26}, "doping_at_that_power_factor_per_cm3": {"300 K": 1e+20, "600 K": 2e+20, "900 K": 3e+20}, "seebeck_coefficient_at_that_power_factor_microvolt_per_K": {"300 K": 104, "600 K": 141, "900 K": 148}, "gap_of_these_bands_eV": 1.78}, "ground_state": {"method": "r²SCAN+rVV10", "program": "dft", "energy_above_hull_meV_per_atom": 13, "magnetic_order": "none"}, "notes_on_the_results": {"notes": ["The bands are r²SCAN's, corrected by a fit to HSE06's own levels at 36 k-points. Near the edges the fit misses a point that is left out of it by about 2 meV, on average.", "The bands have a gap of 1.78 eV, against a gap of 1.37 eV in r²SCAN with spin–orbit coupling.", "Within 0.3 eV of their top, the valence bands have maxima at Γ (one valley) and at Γ (one valley, 0.06 eV lower).", "The sums count the calculated bands' states within 1.2 eV of the band edges, with BoltzTraP2's limit on the Fermi function's argument (fd._FD_XMAX) set to 60. For the second set, our script finds the mean squared velocity at each energy in bins of 0.005 meV, on up to eight randomly shifted k-meshes.", "BoltzTraP2 interpolated the bands from 202 k-points that symmetry leaves distinct, and misses further points near the edges by about 2 meV. The crystal's lattice planes lie up to 10.7 Å apart, so each k-point near a band edge was put on a line of 16 across the zone, at right angles to those planes. As a check, the sums were repeated with lines of half as many, and with a Fourier series that is smoother from one line to the next, each time with other random shifts. That changes the given tables of Seebeck coefficients and conductivities by 1% or less, with a coefficient's size taken as at least 86 μV/K and at most 500.", "The undoped values hang on the gap, and the coefficient above all on the assumption that electrons and holes have the same relaxation time. At 900 K they hold only for a perfect crystal, since a real one's defects can outnumber so few carriers. At 300 and 600 K so few carriers cross the gap that they aren't given."]}, "run_times": {"this_property": ["r²SCAN single point, 2 runs (10 atoms): 8 s (36 k-points) and 19 s (200 k-points) on 4 vCPUs (AMD EPYC 9R45).", "r²SCAN single point with band energies, 2 runs (10 atoms, 36 k-points): 14 s (bands at 4 k-points) and 42 s (bands at 60 k-points) on 4 vCPUs (Intel Xeon).", "r²SCAN+SOC single point with band energies, 6 runs (10 atoms, 36 k-points): from 20 s (bands at 9 k-points) to 76 s (bands at 65 k-points) on 16 vCPUs, summing to 4.5 min.", "Gaussian-process model of a hybrid's correction to the bands, 3 runs: 1 to 2 s each on 4 vCPUs (AMD EPYC), summing to 5 s.", "HSE06+SOC single point with band energies, 2 runs (10 atoms, 15 k-points, light settings): 5.7 min (bands at 12 k-points) and 6.8 min (bands at 18 k-points) on 16 vCPUs (AMD EPYC).", "BoltzTraP2, band interpolation and Boltzmann transport, 3 runs (10 atoms, 14 bands): from 19 s (125 irreducible k-points) to 22 s (202 irreducible k-points) on 4 vCPUs (AMD EPYC), summing to 60 s.", "BoltzTraP2, band interpolation and search for valleys (10 atoms, 14 bands, 78 irreducible k-points): 5 s on 4 vCPUs (AMD EPYC).", "Together these used 4.7 vCPU-hours."]}}